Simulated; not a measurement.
{"fragment": "CH2", "formula": "CH2", "covered_by": "CO*, 8 in the cell, or 7.8 a nm²", "face": "Ir(111)", "about": "Part of a network of reactions for the thermal atomic layer deposition of Ir on itself. The slab was cut from the crystal at rev-vdW-DF2's lattice (a = 3.859 Å), and is 11.1 Å thick, with its lowest 67% of atoms held. In rev-vdW-DF2's tests of this slab with Cl, CO and an adatom, a finer k-mesh than the energies' moved an energy of adsorption by up to 0.02 eV (1.0%), a wider cell (where the site was the same) by 0.05 eV (2.3%), and more held layers by 0.06 eV (2.9%), where the percentages are of those energies' mean size.", "method": "Plane-wave PAW DFT in our DFT code. rev-vdW-DF2 made the structures and vibrations, from starts that learned potentials proposed, and r²SCAN+rVV10, optB88-vdW and RPBE are single points on those structures. optB88-vdW is close kin to rev-vdW-DF2, so their agreement shows little. RPBE has no dispersion, so it binds large fragments too weakly, to the slab and to each other. A star marks what is adsorbed. Energies are electronic, with no zero-point energy unless they say so. PET-MAD ran with D3 dispersion. The slab is Ir96, with its lowest 64 atoms held, in a cell of 1.03 nm² by 27.5 Å, with a dipole correction. Its k-mesh is 2×2 shifted for structures and 3×3 shifted for energies, which are extrapolated from a Gaussian smearing of 0.2 eV. Each energy had a search for lower electronic states. rev-vdW-DF2's also tested for a magnet, and the other methods have spin only where it found one. In a bond or a structure the slab's atoms are marked (s) and the layer's (l), and z is from the slab's highest atom under the layer alone. Atoms count as bonded within 1.22 times the sum of their covalent radii plus 0.1 Å, and hollows of different stacking aren't told apart. Wavenumbers are with the slab held still, so by the reduced mass the stretch of a bond to one of its atoms is too low, by up to about half where that atom is much the lighter. The layer is held still too, so the stretch of a heavy atom's bond to one of its light atoms can be several times too low. The layer's copies are spectators, and whatever the equation names is added to them. Every structure has that same count, which stay whole on the slab but are arranged anew, and its energy is taken against the layer alone, as its own search arranged it, which needn't be the lowest way. What is added can squeeze the spectators into the rest of a small cell, which can cost more than on a wide face at this coverage. Only a metal atom that is added, bare or in a complex, may bond to spectators, and not if one of its ligands is their like. Any other bond to one counts as another species, and so as another step. Whether such a layer would form, or last at a process's temperature, isn't tested here.", "the_layer_alone_in_rev-vdW-DF2": {"copies_by_their_bonds": {"C to 1 Ir": 8}}, "known_errors": ["Against 9 binding energies of H, O and small molecules on Ru, Rh and Ir, derived from measurements, the mean absolute error was 0.33 eV (29% of the mean size) in rev-vdW-DF2, 0.49 (43%) in r²SCAN+rVV10, 0.33 (29%) in optB88-vdW and 0.29 (25%) in RPBE. In rev-vdW-DF2, all of them were too strong. RPBE's error is mostly that of NH₃ and two alkanes, which it binds too weakly or not at all. In rev-vdW-DF2, 7 differences between them of over 0.2 eV (0.61 on average) were 25% off, and 100% had the right sign. So rev-vdW-DF2 missed our pass mark (0.2 eV and 25%, with differences under 50% off and 85% right in sign). Trends between faces are barely tested. No measured case had a halogen, a precursor or a large ligand, or was on Mo or a compound.", "That check is of clean faces. Among spectators only two values were checked, water's binding among O on Ru and CO's barrier to burning among O on Rh (with 0.44 of a layer, against the measured 0.5), and the mean absolute error was 0.18 eV (20% of the mean size) in rev-vdW-DF2, 0.33 (37%) in r²SCAN+rVV10, 0.18 (21%) in optB88-vdW and 0.27 (30%) in RPBE. These are too few for a pass.", "A lower arrangement may exist. A fragment that is no step's reactant has seldom had such a start.", "Of 161 random states and tops on covered faces, a search twice as long from another seed found one lower by over 0.1 eV for 29 (18%), by 1.12 eV at most, and only a higher one for 25. It found one for 1 of the 2 that had none.", "In 14 random cases with no spin in the narrower cells, VASP's r²SCAN+rVV10 gave the saddles' heights over their two ends within 0.008 eV of this program's on average (1.0% of their mean size), and 0.04 eV at worst."], "search": "The learned potential PET-MAD relaxed 56 starts, and then 32 changes to the lowest. Some were set aside, as it bonded to a spectator (8 starts). Another learned potential relaxed the lowest again. DFT relaxed 3 of the proposed structures.", "reaction": "CH4(g) → CH2* + H2(g)", "its_energy_eV": {"covered": {"rev-vdW-DF2": 1.05, "r²SCAN+rVV10": 1.02, "optB88-vdW": 1.1, "RPBE": 1.82, "range": "0.80 eV, 64% of their mean size (0.08 eV without RPBE)", "signs": "agree"}, "clean": {"rev-vdW-DF2": 0.65, "r²SCAN+rVV10": 0.64, "optB88-vdW": 0.69, "RPBE": 1.12}}, "rise_from_the_clean_face_eV": {"rev-vdW-DF2": 0.4, "r²SCAN+rVV10": 0.38, "optB88-vdW": 0.41, "RPBE": 0.7, "range": "0.32 eV, 68% of their mean size (0.03 eV without RPBE)", "signs": "agree"}, "in_rev-vdW-DF2": {"bonded": "C to 2 Ir", "bonded_on_the_clean_face": "C to 2 Ir", "bonds_to_the_slab_Å": {"C1–Ir(s)": [2.08, 2.08]}, "own_bonds_Å": {"C1–H2": 1.1, "C1–H3": 1.1}, "bader_charge_e": -0.2, "bader_charges_e": {"C1": -0.29, "H2": 0.04, "H3": 0.04}, "work_function_eV": {"the_layer_alone": 6.23, "with_it": 6.12}, "wavenumbers_cm-1": "166 352 570 647 699 856 1347 2911 2985", "to_the_nearest_spectators_Å": ["H2–C(l) 2.88", "H2–C(l) 2.93", "H3–C(l) 3.00"], "structure_Å": "C1 0.00 0.00 1.44; H2 0.78 0.46 2.07; H3 -0.79 -0.44 2.07; Ir(s) 0.65 -1.13 -0.18; Ir(s) -0.67 1.13 -0.16; C(l) 3.35 -0.80 1.81; C(l) 1.09 3.36 1.81; C(l) -1.08 -3.42 1.80"}, "doubts": ["Some of these results are doubtful; see the notes after them."], "notes_on_the_results": {"doubts": ["In rev-vdW-DF2 1 of 2 starts of CH2* on the clean face didn't stay as they were. The lowest of those became CH* + H*, 0.62 eV below the given state, which may be short-lived."]}, "run_times": ["a search for a fragment's layers with the learned potential PET-MAD (136 atoms): 3,047 s on 16 vCPUs (AMD EPYC).", "anneals by molecular dynamics, and relaxations with a learned potential, and not DFT (112 atoms): 83 s on one shared H100.", "relaxations with a learned potential, and not DFT, 2 runs (112 to 115 atoms): 2 s each on one shared H100.", "rev-vdW-DF2 relaxation of a slab in our DFT code, 8 runs (112 to 115 atoms): 79 to 198 s each on 16 vCPUs (AMD EPYC).", "rev-vdW-DF2 single point on a slab in our DFT code, with a search for lower electronic states, 3 runs (112 to 115 atoms): 47 to 687 s each on 16 vCPUs (AMD EPYC).", "a search for a fragment's poses with the learned potential PET-MAD (99 atoms): 127 s on 16 vCPUs (AMD EPYC).", "a search for a fragment's poses among spectators with the learned potential PET-MAD (115 atoms): 248 s on 16 vCPUs (AMD EPYC).", "r²SCAN+rVV10 single point on a slab in our DFT code, with a search for lower electronic states, 2 runs (112 to 115 atoms): 308 to 358 s each on 16 vCPUs (AMD EPYC).", "optB88-vdW single point on a slab in our DFT code, with a search for lower electronic states, 2 runs (112 to 115 atoms): 72 to 92 s each on 16 vCPUs (AMD EPYC).", "RPBE single point on a slab in our DFT code, with a search for lower electronic states, 2 runs (112 to 115 atoms): 49 to 85 s each on 16 vCPUs (AMD EPYC).", "rev-vdW-DF2 force constants of an adsorbate by finite differences in our DFT code (115 atoms): 550 s on 16 vCPUs (AMD EPYC)."]}